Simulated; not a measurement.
{"formula": "AuIrSe4", "space_group": "P2/m", "property": "band gap under pressure", "method": {"name": "r²SCAN, from cells of slightly less and more volume with the shape and atoms relaxed, at 0 K", "program": "dft", "known_error": "In our tests of r²SCAN on nine mostly stiff crystals without moments, the gap's dE/d ln V was on average 1.0 eV from the measured one and its dE/dP 7 meV per GPa, though a soft crystal's error per GPa can be many times that."}, "notes": ["The slopes leave out spin–orbit coupling, which can change them."], "caution": "Some of these results are doubtful; see the notes after them.", "structure": {"cell": {"a": 4.908, "b": 3.737, "c": 7.24, "beta": 91.61}, "sites": [["Au", "1a", 0, 0, 0], ["Ir", "1f", 0, 0.5, 0.5], ["Se", "2m", 0.2975, 0, 0.3967], ["Se", "2n", 0.208, 0.5, 0.8182]], "relaxed_in": "r²SCAN", "starting_structure": "a calculated one from the Alexandria database"}, "values": {"gap_slope_with_pressure_meV_per_GPa": -75.7, "gap_slope_with_log_volume_eV": 3.73, "least_direct_gap_slope_with_log_volume_eV": 0.27, "hydrostatic_bulk_modulus_GPa": 49.2}, "ground_state": {"method": "r²SCAN", "program": "dft", "energy_above_hull_meV_per_atom": 0, "band_gap_eV": 0.3, "band_gap_with_spin_orbit_eV": 0.31, "magnetic_order": "none"}, "notes_on_the_results": {"notes": ["With 1% less and more volume (steps of 0.01 in ln V), and the shape and atoms relaxed, the pressure changes by +0.50 and −0.49 GPa, which is a bulk modulus of 49.2 GPa. Each 1% of volume changes a by 0.47%, b by 0.10% and c by 0.42%, and the angles too.", "The r²SCAN gap changes by −38 meV when squeezed and by +37 meV when stretched, so dE/d ln V is 3.73 eV and dE/dP is −75.7 meV per GPa.", "The least direct gap changes by −3 meV when squeezed and by +2 meV when stretched, so its dE/d ln V is 0.27 eV and its dE/dP is −5.5 meV per GPa.", "A slope of under 1 eV in the volume is within the method's error, so even its sign is unsure.", "The remaining notes are on the crystal's structure and ground state.", "In r²SCAN, a gap as narrow as this crystal's is often half the real one, or less."]}, "run_times": {"this_property": ["r²SCAN relaxation in a fixed cell, 7 runs (6 atoms, 288 k-points): from 8 s (1 step) to 14 s (4 steps) on 16 vCPUs (AMD EPYC), summing to 77 s.", "r²SCAN single point with band energies, 3 runs (6 atoms, 180 k-points): from 11 s (bands at 49 k-points) to 17 s (bands at 78 k-points) on 4 vCPUs (AMD EPYC), summing to 41 s.", "Together these used 23 vCPU-minutes."]}}